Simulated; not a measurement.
{"formula": "Na4OI2", "space_group": "I4/mmm", "property": "lattice thermal conductivity", "of": {"temperature_K": 600}, "method": {"name": "the phonons' Boltzmann equation with three-phonon, four-phonon and isotope scattering, and wave-like tunnelling between branches, on forces from r²SCAN", "program": "The DFT code, phono3py 4.13 and FourPhonon 1.3, with our own scripts for the force constants", "known_error": "In our tests near 300 K, some in PBEsol, crystals that were too anharmonic for this method or had imaginary modes came out at 0.3 to 4 times the measured value."}, "notes": ["An element's sites are numbered in the order in which the structure lists them.", "Wavevectors q are in the reciprocal axes of the conventional cell.", "The values leave out spin–orbit coupling.", "The remaining notes are on the crystal's structure and ground state.", "The gap in r²SCAN is typically 20 to 30% too narrow, by our tests."], "caution": "Some of these results are doubtful; see the notes after them.", "values": {"conductivity_W_per_m_K": null}, "structure": {"cell": {"a": 4.642, "c": 15.936}, "sites": [["Na", "4c", 0, 0.5, 0], ["Na", "4e", 0, 0, 0.142], ["O", "2a", 0, 0, 0], ["I", "4e", 0, 0, 0.348]], "relaxed_in": "r²SCAN", "starting_structure": "a measured one from the Crystallography Open Database"}, "ground_state": {"method": "r²SCAN", "program": "dft", "energy_above_hull_meV_per_atom": 0, "magnetic_order": "none"}, "notes_on_the_results": {"notes": ["The conductivity isn't settled, since in displacements as large as thermal motion's at 600 K the cubic forces are 35.6% of the harmonic ones, and we trust force constants of the lattice at rest only up to 30%. The fitted force constants give no imaginary phonon.", "Its phonons' widths are on average 13.2% of their frequencies, where we trust this perturbation theory only up to 8%. Without four-phonon scattering, whose calculated rates are unsure once they are so high, the mean width would be 6.5%. The solution itself came to 0.65 W/(m K), as a mean over directions. That and the figures below may be far off, and count as no values. In our tests, crystals that were too anharmonic mostly came out at 0.4 to 0.9 times their measured conductivities, but CuI at 4 times. The force constants were fitted to the forces in 98 randomly displaced supercells, with Born charges found by perturbation theory with r²SCAN.", "By direction, the solution came to 0.74 W/(m K) in the plane of a and b, and 0.47 along c.", "The heat capacity is 1.66 MJ/(m³ K). In displacements as large as classical thermal motion's, the cubic forces are 36% of the harmonic ones. The strongest bonds set that figure, which says little of a loosely held atom. Over all the modes, most of which carry little heat, the phonons' widths are on average 13.2% of their frequencies, and would be 6.5% without four-phonon scattering. Four-phonon collisions make 25% of the scattering of those that carry the heat.", "Half of the heat is carried by phonons below 37 cm⁻¹, and nine tenths below 192, in a spectrum that reaches 424 and whose widest gap runs from 287 to 319. Half is carried by free paths of over 5.8 nm, in modes that hold 1.2% of the heat capacity. Half is carried by phonons that are faster than 1.8 km/s, and half by those that live longer than 3.0 ps. These medians follow whichever modes still carry the heat, so more scattering can raise them.", "By frequency, in steps of 25 cm⁻¹ from zero, the shares of the heat are 33, 33, 13, 1, 3, 3, 3, 3, 2 and 2%, with 5% above 250. By branch, counted from the lowest at each wavevector, the first 6 carry 30, 21, 21, 2, 3 and 1%, and the other 15 together 22%.", "These are the 8 modes with the largest shares of the heat on this mesh of 1,690 wavevectors, each with its number of equivalent wavevectors, its frequency, speed and lifetime, and their joint share: branch 3 at q = (1/13, 0, 1/5), ×8, 23 cm⁻¹, 3.2 km/s, 9.2 ps, 3.7%; branch 1 at q = (1/13, 0, 0), ×4, 10 cm⁻¹, 1.8 km/s, 38 ps, 3.0%; branch 3 at q = (1/13, 0, 0), ×4, 20 cm⁻¹, 3.5 km/s, 9.6 ps, 2.8%; branch 1 at q = (0, 0, 1/5), ×2, 7 cm⁻¹, 1.7 km/s, 75 ps, 1.8%; branch 2 at q = (0, 0, 1/5), ×2, 7 cm⁻¹, 1.7 km/s, 75 ps, 1.8%; branch 2 at q = (1/13, 0, 1/5), ×8, 15 cm⁻¹, 2.1 km/s, 10 ps, 1.8%; branch 1 at q = (1/13, 0, 1/5), ×8, 14 cm⁻¹, 2.0 km/s, 11 ps, 1.7%; branch 2 at q = (1/13, 0, 0), ×4, 13 cm⁻¹, 2.3 km/s, 12 ps, 1.5%. The modes nearest Γ also stand for the longer waves that the mesh misses, so their shares, and those of the lowest frequencies, depend on the mesh. The four-phonon rates are sampled at random, so the lifetime and share of a mode that is scattered mostly that way can be far off.", "It would be 32% higher without four-phonon scattering, the same with one isotope of each element, and the same by relaxation times, which treat every collision as resisting the flow. Tunnelling between modes gives 25% of it, or 0.16 W/(m K), which is left out of the shares of the heat above. Our own correction for the longest sound waves, which phono3py's mesh samples poorly, gives 7% of the conductivity. In grains of 100 nm, whose walls scatter every phonon, it is 0.59 W/(m K), or 91% as much. That includes 0.16 W/(m K) of tunnelling, which was calculated again with the walls' scattering added to the modes' widths. Of the heat in those grains, tunnelling aside, half is carried below 42 cm⁻¹ and nine tenths below 200, and the lowest three branches carry 68%. With tunnelling, the conductivity within such a grain is 0.68 W/(m K) along a, 0.68 along b and 0.41 along c. Tunnelling isn't calculated again for the mean values without four-phonon scattering and with one isotope of each element, but is held at 0.16 W/(m K).", "By the fitted force constants, the lowest optical mode at Γ is 55 cm⁻¹, moving the atoms mostly perpendicular to c, with 94% of its kinetic energy on I; and the lowest mode of the waves that double the cell, at the zone-boundary point q = (0, 0, 1), is 28 cm⁻¹, moving the atoms mostly perpendicular to c, with 67% of its kinetic energy on I and 28% on Na (15% on Na1 and 13% on Na2). Under 40 cm⁻¹ the fit can be off by tens of cm⁻¹, and can hide a weak instability. A mode can be low because its atoms are heavy, so these shares needn't show which atom is held most loosely.", "At 600 K its phonons are strongly damped. Heat then also shifts their frequencies, which is left out, and can change the value by a third or more.", "A separate calculation of its harmonic spectrum, by frozen waves, found no imaginary mode at its own wavevectors."]}, "run_times": {"this_property": ["Drawing of randomly displaced supercells: 1 s on 4 vCPUs (AMD EPYC).", "r²SCAN single point, 102 runs: from 9 s (21 atoms, 2×2×2 k-mesh) to 34 s (35 atoms, 2×2×2 k-mesh) on 4 vCPUs (AMD EPYC), summing to 34 min.", "r²SCAN DFPT permittivity and Born charges with their ground state (7 atoms, 75 k-points, further k-points of its own for the field's response): 19 s on 4 vCPUs (AMD EPYC).", "phono3py and FourPhonon, phonon Boltzmann transport with three-phonon scattering and randomly sampled four-phonon processes, after a fit of force constants to given forces (7 atoms, 1,690 three-phonon q-points): 3.7 min on 16 vCPUs (Intel Xeon).", "Together these used 3.2 vCPU-hours."]}}